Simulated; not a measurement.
{"formula": "Ba2Cu3O4Cl2", "space_group": "I4/mmm", "property": "sound speeds, the Debye temperature, and rough estimates of the thermal conductivity", "method": {"name": "Christoffel's equation for sound, starting from the crystal as relaxed in revPBE", "program": "dft", "in_general": "The elastic constants, from strained cells in the ground state's own method, give the speeds and the Debye temperature. Cahill's model gives the conductivity of a glass, and Slack's formula a rough one for the crystal, with no scattering calculated and the anharmonicity guessed from Poisson's ratio. In our test on 51 measured crystals, with r²SCAN's elastic constants, Slack's was typically off by a factor of 2.6, either way. The ground state's own program gives the stresses. Our own scripts fit the elastic constants to them, and apply the published formulas.", "caveats": ["The ground state's runs didn't search the filling of the open d or f shell, so a state of lower energy, perhaps with a gap, may have been missed."]}, "structure": {"cell": {"a": 5.585, "c": 14.832}, "sites": [["Ba", "4e", 0, 0, 0.3639], ["Cu", "2a", 0, 0, 0], ["Cu", "4c", 0, 0.5, 0], ["O", "8h", 0.2459, 0.2459, 0], ["Cl", "4d", 0, 0.5, 0.25]], "relaxed_in": "revPBE", "starting_structure": "a measured one from the Crystallography Open Database"}, "values": {"longitudinal_sound_speed_of_a_polycrystal_in_km/s": null, "shear_sound_speed_of_a_polycrystal_in_km/s": null, "Debye_mean_of_the_sound_speeds_in_km/s": null, "highest_sound_speed_in_any_direction_in_km/s": null, "lowest_sound_speed_in_any_direction_in_km/s": null, "acoustic_impedance_of_a_polycrystal_in_MRayl": null, "Debye_temperature_from_the_elastic_constants_in_K": null, "least_lattice_thermal_conductivity_at_300_K_by_Cahill's_model_in_W/(m_K)": null, "lattice_thermal_conductivity_at_300_K_by_Slack's_formula_in_W/(m_K)": null}, "notes_on_the_results": {"notes": ["Sound, from the elastic constants by the DFT code's revPBE: not settled. A strained cell lies 0.7 meV per atom lower than it would if its stress were linear in the strain, so the stresses give no reliable elastic constants. That can happen where a strain lets an open shell's orbitals or spins settle into another state, or where the crystal is near an instability."]}, "run_times": {"this_calculation": ["revPBE relaxation in a fixed cell for the elastic constants, 5 runs (11 atoms, 12×12×12 k-mesh, spin-polarised, 5 steps): 84 s to 7.3 min each on 16 vCPUs, summing to 25 min."]}}